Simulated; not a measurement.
{"defect": "a vacancy of O", "passivant": "H", "place": "2.5 Å into the amorphous SiO₂ from interface 1, the Ga face, (0001), of GaN under SiO₂", "stack": "SiO₂ on the polar faces of GaN", "series": ["the passivants of one O vacancy (at O263, a vacancy of O) in a stack of SiO₂ on the polar faces of GaN, by the passivant", "H at the O vacancy of amorphous SiO₂ in a stack of SiO₂ on the polar faces of GaN, by its depth at interface 1, the Ga face, (0001), of GaN under SiO₂"], "model": "The clean cell has 266 atoms and is 11.5 × 11.5 Å in the plane. It repeats 12 Å of GaN and 13 Å of amorphous SiO₂, with no vacuum. In the plane the GaN has r²SCAN's lattice constant (a = 3.184 Å). The film is one small, fully bonded network of about 2.3 g/cm³, which stands in for the glass. Interface 1 has 12 Ga–O bonds to the film. Interface 2 has seven N–Si and four N–Ga bonds to the film, with four Ga atoms in the film beside it. Both faces' bonding was chosen by counting electrons, to fill every bond and to offset the crystal's polarisation. The cell has one threefold Ga atom and three threefold O atoms. The cell is one of 48 networks that were annealed by switching bonds under a model of springs, with six H atoms on chosen sorts of site. The learned potential PET-MAD relaxed the lowest, and r²SCAN chose among eight for a low energy, a clean gap, a small field in the channel and a usual density. The cell was aged until 47 anneals and pushes with PET-MAD proposed nothing that r²SCAN put 0.01 eV lower. r²SCAN then relaxed its atoms and its period. A real interface has many local structures, and this is only one.", "method": "Plane-wave PAW DFT in our DFT code, with waves that fade out about a cutoff of 510 eV and end at 561, the one k-point (¼, ¼, ¼) and 0.01 eV of Gaussian smearing. The meta-GGA r²SCAN and the screened hybrid HSE06 each relaxed all the atoms, at a fixed lattice. The learned potential PET-MAD, which knows no charge, relaxed 48 starts of the bare defect and 48 with the passivant, and proposed their forms. Rough neutral single points, and then the relaxed states' orbitals, suggested which charges could be stable with the Fermi level between about -1.0 and 4.8 eV on HSE06's scale below. No charge past ±4 was tried, nor past ±2 in a cell that differs from the clean one only by an O atom or an added H. r²SCAN relaxed the likeliest forms, and any that were built by rule, with the charge +2, +1 or 0 when bare and +3, +1, 0 or −1 with the passivant. In each charge that the bare defect or the passivated one held, it also relaxed any new form among the lowest two that another learned potential found from those forms and 32 or more distortions. For the bare and the passivated defect that search had two rounds, whose starts and forms are counted together, repeats included. The second had more and other distortions, and handed up to twice as many forms to r²SCAN. HSE06 relaxed the lowest of them, and further starts. Each charge's lowest state was then solved again with a free spin and a search for lower electronic states. A charge counts only if it stays at the defect, and its periodic images are removed by this study's own solution of Komsa and Pasquarello's model for layered dielectrics. The single points are only of the charges that HSE06 holds. So small a cell can't show a shallow level. A layer's band edges are calculated apart, in the same functional on a k-mesh, and lined up by the potential at its inner atoms. They are the bulk material's, and lack a thin layer's confinement, though a monolayer's are those of the lone sheet. A crystal's have r²SCAN's shift from spin–orbit coupling, which nothing else has, and a glass's lie in the tails of its bands. No energy has vibrations or temperature.", "known_errors": "Against 10 measured activation energies of H₂'s reaction with dangling bonds and of the H's loss, with zero-point terms, HSE06 was 0.35 eV off on average (16% of their size). That missed our marks, but beat predicting no change between like cases. The others' mean misses were: HISS 0.36 eV (17%), r²SCAN 0.39 eV (18%). At the Si and Ge of a channel, its barriers counted from H₂ in the gas were on average 0.33 eV too low (21%), and its energies to free an H atom 0.48 eV too high (18%). Some of the measured barriers count from H₂ dissolved in the oxide, which could move that first error by 0.1 eV (6%) either way. Those are all in Si, SiGe, SiC or SiO₂, and no other material's, passivant's or step's energy was checked. r²SCAN's anharmonic X–H stretches were on average 2.6% from 12 measured ones, some of them on free surfaces. That failed our check, as it did no better between like cases than predicting no change. Against 10 measured levels of dangling bonds at Si and SiC under SiO₂, HSE06 was 0.58 eV off on average (28% of the gap). That failed our check, as it did no better between like cases than predicting no change. On Si its +1/0 levels were on average 0.31 eV too low (28%), and its 0/−1 levels 0.13 eV too high (12%). On SiC those of a C adatom over a second-layer C, which may not be the measured centre, were 2.01 eV too high (62%). On the hollow site, which was tried afterwards, its +1/0 level was 0.43 eV too low (13%), and its 0/−1 level 0.92 eV too high (28%). Against 46 measured levels of main-group defects in bulk crystals, placed in the middle of such stacks' channels, HSE06 gave a value for 43, and was 0.13 eV off on average (7% of the gap). That missed our marks, but beat predicting no change between like cases. Against 24 measured levels of transition metals placed likewise, HSE06 was 0.18 eV off on average (13% of the gap). That passed our check. Against 9 measured levels in insulators, which are less surely assigned, HSE06 gave a value for 7, and was 0.54 eV off on average (8% of the insulator's calculated gap), mostly too low. That missed our marks, but beat predicting no change between like cases. Against 36 measured valence offsets at insulators, HSE06 was 0.73 eV off on average (36% of their size), mostly too low. That missed our marks, but beat predicting no change between like cases. HSE06's isotropic hyperfine couplings were a median of 22% from 9 measured ones. That missed our marks, but beat predicting no change between like cases. This stack's HSE06 barrier for holes from GaN into amorphous SiO₂, at its (0001) face, is 1.16 eV (53%) under the median of 4 laboratories' measurements, which span 1.4 eV. This stack's HSE06 barrier for holes from GaN into amorphous SiO₂, at its (000-1) face, is 1.60 eV (60%) under the median of 2 laboratories' measurements, which span 1.1 eV. This stack's HSE06 barrier for electrons from GaN into amorphous SiO₂, at its (0001) face, is 0.31 eV (11%) over one laboratory's measurement. This stack's HSE06 barrier for electrons from GaN into amorphous SiO₂, at its (000-1) face, is 1.10 eV (52%) over one laboratory's measurement. A 4×4 k-mesh moved r²SCAN's formation energies of seven defects by up to 0.03 eV (about 1%) in a stack on Si that is 12 Å wide, and a Si vacancy's by 0.18 eV (about 5%) in one of 11 Å. The search for forms had one round unless the method says two, and it can miss a lower one, above all in a glass. After one round, a harder search put some charge over 0.1 eV lower in r²SCAN in 18 of 70 random defects, by 0.55 eV on average (19% of those formation energies) and up to 1.3. After two, a third round did so in 8 of 50 others, by 0.47 eV on average (23% of those formation energies) and up to 1.0. A state with fewer than two unpaired electrons had our DFT code's light search for lower electronic states, and its standard one lowered none of 180 such states. In 139 defects, VASP's r²SCAN levels on the same structures differed by 0.02 eV on average (0.8% of the first layer's HSE06 gap). In 73 cases drawn at random, a wider search from another seed found a passivated form over 0.1 eV lower in r²SCAN for 21, by up to 3.44 eV (74% of its binding energy). In 69 cases, VASP's r²SCAN binding energy on the same structures differed by 0.03 eV on average (0.5%).", "notes": ["In HSE06's charge +3 the passivant has left the vacancy's neighbours, and bonds only to O153. That charge's energies and levels are those of the open vacancy with the passivant beside it.", "In HSE06's charge +2 the passivant has left the vacancy's neighbours, and bonds only to O261. That charge's energies and levels are those of the open vacancy with the passivant beside it.", "In HSE06's charge +1 the passivant has left the vacancy's neighbours, and bonds only to O261. That charge's energies and levels are those of the open vacancy with the passivant beside it.", "In HSE06's charge −1 the passivant has left the defect's own atoms, and bonds to Ga144.", "The lone interstitial: In HSE06's charge +1 it brings the new bond O158–H267.", "Bare: In HSE06's charge +2 one of the stack's own H atoms has left its bond (Ga141–H155), which makes another defect. Its energy and levels include that reaction.", "Bare: The defect may have further levels in its own layer's wider gap, since a charge whose orbital lies in the bands of GaN can't be kept on it here.", "With the passivant: In charge +1 the atoms ended in different forms in HSE06 and r²SCAN, so part of their difference is one of structure.", "With the passivant: In HSE06's charge +3 one of the stack's own H atoms has left its bond (Ga141–H155), which makes another defect. Its energy and levels include that reaction.", "With the passivant: The defect may have further levels in its own layer's wider gap, since a charge whose orbital lies in the bands of GaN can't be kept on it here."], "conventions": "Edges, levels and orbitals count from each functional's own valence edge of GaN, where that layer comes nearest to the bare defect, though a lone interstitial inside that layer counts from the edge at its own place. A built-in field makes that edge vary with depth, which moves any energy that changes the charge. A binding energy is what it takes to remove the passivant, and a reaction energy is negative where passivation gives energy off. An energy at an edge or at mid-gap has the Fermi level there in GaN, and each defect in its lowest held charge. Atoms keep their numbers in the clean stack, added ones follow those, and z runs across the layers. Each near atom is at its periodic image nearest the defect, so a bond may cross the cell's edge. An IAO charge is an atom's charge in our DFT code's intrinsic atomic orbitals.", "band_edges_eV": {"HSE06": {"GaN": {"valence": 0.0, "conduction": 3.21}, "amorphous SiO₂": {"valence": -1.05, "conduction": 6.42}}, "HISS": {"GaN": {"valence": 0.0, "conduction": 4.06}, "amorphous SiO₂": {"valence": -1.33, "conduction": 7.21}}, "TASK": {"GaN": {"valence": 0.0, "conduction": 3.11}, "amorphous SiO₂": {"valence": -0.93, "conduction": 7.57}}, "r²SCAN": {"GaN": {"valence": 0.0, "conduction": 2.36}, "amorphous SiO₂": {"valence": -0.76, "conduction": 5.6}}, "G₀W₀ from HSE06, in the bulk crystal, on HSE06's scale, with no like correction to the defect's levels": {"known_error": "G₀W₀'s edges aren't shown to be better than the hybrids'. It has no vertex terms or vibrations, its gap of Si is 1.41 eV, or 26% over the 1.12 measured at room temperature, and a start from r²SCAN made seven crystals' gaps 6 to 15% narrower.", "GaN": {"valence": -0.8, "conduction": 3.11}}}, "binding_energy_eV": {"against a free H atom": {"with both in charge +2": {"HSE06": 1.82, "HISS": 1.95}, "with both in charge +1": {"HSE06": 4.03, "HISS": 4.07, "r²SCAN": 3.99}, "with both in charge 0": {"HSE06": 1.66, "HISS": 1.83, "r²SCAN": 1.89}, "at the valence edge": {"HSE06": 4.56, "HISS": 4.94, "r²SCAN": 4.0}, "at mid-gap": {"HSE06": 3.12, "HISS": 3.16, "r²SCAN": 3.16}, "at the conduction edge": {"HSE06": 2.83, "HISS": 3.39, "r²SCAN": 2.7}}, "against interstitial H, as found at one place 3.9 Å into the amorphous SiO₂": {"at the valence edge, where HSE06 gives that the charge +1": {"HSE06": -0.6}, "at mid-gap, where HSE06 gives that the charge +1": {"r²SCAN": -0.28}, "at the conduction edge, where HSE06 gives that the charge +1": {"HSE06": 0.87}}}, "reaction_energy_at_mid-gap_eV": {"exchanging atoms with H₂ molecules": {"r²SCAN": -0.83}}, "effect on the gap of GaN": {"bare, it has a deep level in the gap; with the passivant, it has a deep level in the gap, but in charge +3 and +1 the passivant has left the vacancy": ["HSE06", "HISS", "TASK", "r²SCAN"]}, "lowest_held_charges_as_the_Fermi_level_rises_through_that_gap": {"bare": {"HSE06": ["+2", "0"], "HISS": ["+2", "0"], "TASK": ["+2", "0"], "r²SCAN": ["+2", "0"]}, "passivated": {"HSE06": ["+3", "+1", "−1"], "HISS": ["+3", "+1", "−1"], "TASK": ["+3", "+1", "−1"], "r²SCAN": ["+3", "+1", "−1"]}}, "charge_transition_levels_eV": {"bare": {"+2/+1, which are never the lowest together in HSE06": {"HSE06": 2.52, "HISS": 2.94, "TASK": 2.04, "r²SCAN": 1.81}, "+2/0": {"HSE06": 1.67, "HISS": 2.12, "TASK": 1.27, "r²SCAN": 1.08}, "+1/0, which are never the lowest together in HSE06": {"HSE06": 0.82, "HISS": 1.3, "TASK": 0.5, "r²SCAN": 0.35}}, "passivated": {"+3/+2, which are never the lowest together in HSE06": {"HSE06": 2.74, "HISS": 2.98, "TASK": 2.24}, "+3/+1": {"HSE06": 1.52, "HISS": 1.9, "TASK": 1.11, "r²SCAN": 0.91}, "+2/+1, which are never the lowest together in HSE06": {"HSE06": 0.31, "HISS": 0.82, "TASK": -0.03}, "+1/0, which are never the lowest together in HSE06": {"HSE06": 3.19, "HISS": 3.54, "TASK": 1.95, "r²SCAN": 2.45}, "+1/−1": {"HSE06": 2.62, "HISS": 3.01, "TASK": 1.88, "r²SCAN": 2.0}, "0/−1, which are never the lowest together in HSE06": {"HSE06": 2.05, "HISS": 2.49, "TASK": 1.82, "r²SCAN": 1.56}}}, "agreement_of_the_functionals": {"spread_of_the_binding_energy_at_mid-gap": "0.04 eV, or 1% of HSE06's binding energy", "all_give_the_reaction_with_the_elements_one_sign": true}, "bare_at_mid-gap_in_HSE06": [{"charge": "+2", "net_spin_moment_mu_B": 0, "atoms": [{"atom": "Si181", "bonds_angstrom": {"O264": 1.557, "O245": 1.558, "O265": 1.561}, "bond_angles_degrees": [119.0, 119.5, 121.4], "iao_charge": 1.91, "iao_charge_in_the_clean_stack": 1.84}, {"atom": "Si178", "bonds_angstrom": {"H155": 1.48, "O223": 1.619, "O154": 1.622, "O219": 1.633}, "bond_angles_degrees": [108.0, 108.3, 108.7, 108.9, 111.3, 111.6], "iao_charge": 1.56, "iao_charge_in_the_clean_stack": 1.82}, {"atom": "Ga136", "bonds_angstrom": {"N129": 1.867, "N121": 1.899, "N122": 1.899}, "bond_angles_degrees": [114.9, 117.3, 118.7], "iao_charge": 0.97, "iao_charge_in_the_clean_stack": 0.96}, {"atom": "O153", "bonds_angstrom": {"Si185": 1.628, "Ga150": 1.85}, "bond_angles_degrees": [115.6], "iao_charge": -0.86, "iao_charge_in_the_clean_stack": -0.81}, {"atom": "Ga141", "bonds_angstrom": {"N125": 1.849, "N123": 1.856, "N126": 1.871}, "bond_angles_degrees": [116.7, 117.3, 118.5], "iao_charge": 0.96, "iao_charge_in_the_clean_stack": 0.65}, {"atom": "H155", "bonds_angstrom": {"Si178": 1.48}, "iao_charge": -0.2, "iao_charge_in_the_clean_stack": -0.09}], "distances_across_the_defect_angstrom": {"Si181–Si178": 4.31}, "new_bonds_angstrom": {"H155–Si178": 1.48}, "broken_bonds_angstrom": {"Ga136–O153": 2.94, "Ga141–H155": 3.54}, "largest_move_of_a_host_atom_angstrom": {"within 5 Å": 1.88, "beyond": 0.54}, "included_correction_for_periodic_images_eV": 0.48}], "passivated_in_HSE06": [{"charge": "+3", "net_spin_moment_mu_B": 0, "atoms": [{"atom": "H267", "bonds_angstrom": {"O153": 0.978}, "iao_charge": 0.42}, {"atom": "Si181", "bonds_angstrom": {"O265": 1.591, "O245": 1.598, "O264": 1.616, "O231": 1.823}, "bond_angles_degrees": [84.8, 111.7, 112.7, 112.8, 114.6, 117.2], "iao_charge": 1.85, "iao_charge_in_the_clean_stack": 1.84}, {"atom": "Si178", "bonds_angstrom": {"H155": 1.471, "O223": 1.617, "O154": 1.633, "O219": 1.636}, "bond_angles_degrees": [107.4, 107.9, 108.6, 109.1, 111.0, 112.8], "iao_charge": 1.55, "iao_charge_in_the_clean_stack": 1.82}, {"atom": "Ga136", "bonds_angstrom": {"N129": 1.873, "N122": 1.881, "N121": 1.895}, "bond_angles_degrees": [116.2, 118.1, 120.1], "iao_charge": 0.97, "iao_charge_in_the_clean_stack": 0.96}, {"atom": "O153", "bonds_angstrom": {"H267": 0.978, "Si185": 1.718, "Ga150": 2.046}, "bond_angles_degrees": [112.6, 118.9, 119.5], "iao_charge": -0.75, "iao_charge_in_the_clean_stack": -0.81}, {"atom": "Ga141", "bonds_angstrom": {"N125": 1.845, "N123": 1.858, "N126": 1.876}, "bond_angles_degrees": [116.7, 116.8, 118.4], "iao_charge": 0.97, "iao_charge_in_the_clean_stack": 0.65}, {"atom": "H155", "bonds_angstrom": {"Si178": 1.471}, "iao_charge": -0.19, "iao_charge_in_the_clean_stack": -0.09}], "distances_across_the_defect_angstrom": {"Si181–Si178": 4.81}, "new_bonds_angstrom": {"O153–H267": 0.98, "H155–Si178": 1.47, "Si181–O231": 1.82}, "broken_bonds_angstrom": {"Ga136–O153": 3.03, "Ga141–H155": 3.82}, "largest_move_of_a_host_atom_angstrom": {"within 5 Å": 2.09}, "included_correction_for_periodic_images_eV": 1.09}, {"charge": "+2", "net_spin_moment_mu_B": 1, "atoms": [{"atom": "H267", "bonds_angstrom": {"O261": 1.007}, "iao_charge": 0.39}, {"atom": "Si181", "bonds_angstrom": {"O264": 1.574, "O245": 1.597, "O265": 1.602}, "bond_angles_degrees": [112.6, 114.3, 116.5], "iao_charge": 1.58, "iao_charge_in_the_clean_stack": 1.84}, {"atom": "Si178", "bonds_angstrom": {"O223": 1.575, "O154": 1.582, "O219": 1.583}, "bond_angles_degrees": [114.6, 118.5, 118.7], "iao_charge": 1.62, "iao_charge_in_the_clean_stack": 1.82}, {"atom": "Ga136", "bonds_angstrom": {"N129": 1.869, "N122": 1.886, "N121": 1.896}, "bond_angles_degrees": [116.0, 118.0, 118.6], "iao_charge": 0.97, "iao_charge_in_the_clean_stack": 0.96}, {"atom": "O153", "bonds_angstrom": {"Si185": 1.62, "Ga150": 1.833}, "bond_angles_degrees": [117.3], "iao_charge": -0.87, "iao_charge_in_the_clean_stack": -0.81}, {"atom": "Ga140", "bonds_angstrom": {"N128": 1.881, "N124": 1.881, "N127": 1.885}, "bond_angles_degrees": [114.6, 117.2, 117.9], "iao_charge": 0.98, "iao_charge_in_the_clean_stack": 0.98}, {"atom": "O151", "bonds_angstrom": {"Si191": 1.632, "Ga137": 1.916}, "bond_angles_degrees": [154.2], "iao_charge": -0.87, "iao_charge_in_the_clean_stack": -0.81}], "distances_across_the_defect_angstrom": {"Si181–Si178": 2.83}, "new_bonds_angstrom": {"O261–H267": 1.01}, "broken_bonds_angstrom": {"Ga136–O153": 3.13, "Ga140–O151": 2.92}, "largest_move_of_a_host_atom_angstrom": {"within 5 Å": 0.68, "beyond": 0.34}, "hirshfeld_spins": {"Si181": 0.34, "Si178": 0.27, "O219": 0.06, "O265": 0.06}, "hyperfine_couplings_MHz": [{"atom": "Si181", "isotope": "Si-29", "isotropic": -327.7, "principal_values": [-385.9, -298.7, -298.5]}, {"atom": "Si178", "isotope": "Si-29", "isotropic": -196.7, "principal_values": [-231.8, -179.1, -179.0]}, {"atom": "O264", "isotope": "O-17", "isotropic": -57.0, "principal_values": [-72.6, -49.5, -48.9]}, {"atom": "O219", "isotope": "O-17", "isotropic": -47.1, "principal_values": [-66.3, -37.7, -37.3]}], "localised_orbitals": [{"eV": -0.98, "spin": "up", "filling": 1.0, "share_on_the_near_atoms": 0.43, "largest_shares": {"Si181": 0.13, "Si178": 0.1, "O219": 0.04, "O154": 0.04}}, {"eV": 1.72, "spin": "down", "filling": 0.0, "share_on_the_near_atoms": 0.93, "largest_shares": {"Si181": 0.31, "Si178": 0.26, "O219": 0.06, "O154": 0.06}}], "included_correction_for_periodic_images_eV": 0.54}, {"charge": "+1", "net_spin_moment_mu_B": 0, "atoms": [{"atom": "H267", "bonds_angstrom": {"O261": 0.973}, "iao_charge": 0.4}, {"atom": "Si181", "bonds_angstrom": {"O264": 1.601, "O265": 1.647, "O245": 1.662, "Si178": 2.376}, "bond_angles_degrees": [103.1, 104.0, 109.4, 109.8, 110.6, 119.9], "iao_charge": 1.37, "iao_charge_in_the_clean_stack": 1.84}, {"atom": "Si178", "bonds_angstrom": {"O223": 1.62, "O219": 1.627, "O154": 1.636, "Si181": 2.376}, "bond_angles_degrees": [102.6, 106.9, 108.1, 110.9, 113.0, 114.7], "iao_charge": 1.4, "iao_charge_in_the_clean_stack": 1.82}, {"atom": "Ga136", "bonds_angstrom": {"N129": 1.871, "N122": 1.89, "N121": 1.897}, "bond_angles_degrees": [115.0, 118.2, 118.3], "iao_charge": 0.97, "iao_charge_in_the_clean_stack": 0.96}, {"atom": "O153", "bonds_angstrom": {"Si185": 1.624, "Ga150": 1.844}, "bond_angles_degrees": [116.5], "iao_charge": -0.87, "iao_charge_in_the_clean_stack": -0.81}], "distances_across_the_defect_angstrom": {"Si181–Si178": 2.38}, "new_bonds_angstrom": {"Si178–Si181": 2.38, "O261–H267": 0.97}, "broken_bonds_angstrom": {"Ga136–O153": 2.99}, "largest_move_of_a_host_atom_angstrom": {"within 5 Å": 0.71, "beyond": 0.3}, "localised_orbitals": [{"eV": -0.48, "spin": "both", "filling": 1.0, "share_on_the_near_atoms": 0.51, "largest_shares": {"Si181": 0.13, "Si178": 0.11, "H155": 0.09, "O219": 0.08}}], "included_correction_for_periodic_images_eV": 0.14, "near_atoms_angstrom": {"Si178": [-0.91, -0.96, 0.0], "Si181": [0.9, 0.27, 0.94], "O154": [-1.38, -0.46, -1.48], "O245": [1.18, 1.83], "O265": [2.32, -0.49, 0.59], "O219": [-0.31, -2.47, -0.07], "O223": [-2.1, -0.95, 1.09], "O264": [0.22, 2.51], "H267": [2.13, 1.4, -1.16], "O261": [2.65, 0.71, -1.61], "Si191": [0.88, 3.26, -0.26], "Si204": [3.47, -0.32, -0.51], "O151": [0.94, 2.91, -1.87], "Ga144": [0.61, -1.22, -3.58], "O266": [-0.54, 3.79, 0.25], "Ga137": [-0.18, 1.96, -3.36], "Ga142": [-2.33, -0.49, -3.1], "Si197": [0.41, -3.92, 0.09], "Si203": [-3.06, -0.98, 2.39], "N121": [-1.98, 1.34, -3.81], "O153": [-4.75, 0.81, -1.65], "Ga136": [-3.38, 2.6, -3.61], "Si185": [-5.74, 1.68, -0.71], "Ga150": [-5.41, 0.3, -3.3], "N122": [-2.98, 4.42, -3.92], "N129": [-5.11, 2.07, -4.07]}}, {"charge": "0", "net_spin_moment_mu_B": 1, "atoms": [{"atom": "H267", "bonds_angstrom": {"Si181": 1.587, "Si178": 1.663}, "bond_angles_degrees": [144.8], "iao_charge": -0.26}, {"atom": "Si181", "bonds_angstrom": {"H267": 1.587, "O265": 1.589, "O264": 1.59, "O245": 1.591}, "bond_angles_degrees": [100.9, 102.6, 105.8, 114.0, 114.4, 116.6], "iao_charge": 1.75, "iao_charge_in_the_clean_stack": 1.84}, {"atom": "Si178", "bonds_angstrom": {"O154": 1.569, "O219": 1.58, "O223": 1.581, "H267": 1.663}, "bond_angles_degrees": [98.5, 99.4, 100.1, 111.0, 114.9, 126.3], "iao_charge": 1.76, "iao_charge_in_the_clean_stack": 1.82}, {"atom": "Ga144", "bonds_angstrom": {"N126": 1.993, "N131": 1.999, "N132": 2.004}, "bond_angles_degrees": [105.9, 106.9, 108.2], "iao_charge": 0.58, "iao_charge_in_the_clean_stack": 0.97}, {"atom": "Ga136", "bonds_angstrom": {"N129": 1.872, "N122": 1.889, "N121": 1.896}, "bond_angles_degrees": [114.1, 117.1, 119.6], "iao_charge": 0.97, "iao_charge_in_the_clean_stack": 0.96}, {"atom": "O153", "bonds_angstrom": {"Si185": 1.626, "Ga150": 1.842}, "bond_angles_degrees": [116.1], "iao_charge": -0.87, "iao_charge_in_the_clean_stack": -0.81}, {"atom": "Ga149", "bonds_angstrom": {"N123": 1.867, "N133": 1.887, "N135": 1.893}, "bond_angles_degrees": [114.2, 118.4, 118.7], "iao_charge": 0.98, "iao_charge_in_the_clean_stack": 0.98}, {"atom": "O152", "bonds_angstrom": {"Si201": 1.597, "Ga148": 1.809}, "bond_angles_degrees": [126.9], "iao_charge": -0.87, "iao_charge_in_the_clean_stack": -0.81}], "distances_across_the_defect_angstrom": {"Si181–Si178": 3.1}, "new_bonds_angstrom": {"Si178–H267": 1.66, "Si181–H267": 1.59}, "broken_bonds_angstrom": {"Ga136–O153": 2.97, "Ga149–O152": 3.2}, "largest_move_of_a_host_atom_angstrom": {"within 5 Å": 0.4, "beyond": 0.86}, "hirshfeld_spins": {"Ga144": 0.5}, "hyperfine_couplings_MHz": [{"atom": "Ga144", "isotope": "Ga-69", "isotropic": 3251.5, "principal_values": [3151.4, 3151.9, 3451.3]}, {"atom": "N131", "isotope": "N-14", "isotropic": 34.8, "principal_values": [31.6, 31.7, 41.1]}, {"atom": "N132", "isotope": "N-14", "isotropic": 33.7, "principal_values": [30.6, 30.7, 39.9]}, {"atom": "N126", "isotope": "N-14", "isotropic": 30.3, "principal_values": [27.1, 27.2, 36.7]}], "localised_orbitals": [{"eV": 2.39, "spin": "up", "filling": 1.0, "share_on_the_near_atoms": 0.63, "largest_shares": {"Ga144": 0.47, "N131": 0.08, "N126": 0.07, "N132": 0.07}}, {"eV": 5.65, "spin": "up", "filling": 0.0, "share_on_the_near_atoms": 0.43, "largest_shares": {"H267": 0.09, "Si178": 0.07, "Si181": 0.06, "Ga140": 0.05}}, {"eV": 5.67, "spin": "down", "filling": 0.0, "share_on_the_near_atoms": 0.4, "largest_shares": {"H267": 0.08, "Si178": 0.07, "Si181": 0.05, "Ga142": 0.04}}], "included_correction_for_periodic_images_eV": -0.01}, {"charge": "−1", "net_spin_moment_mu_B": 0, "atoms": [{"atom": "H267", "bonds_angstrom": {"Ga144": 1.534}, "iao_charge": -0.13}, {"atom": "Si181", "bonds_angstrom": {"O264": 1.632, "O265": 1.634, "O245": 1.638, "Si178": 2.382}, "bond_angles_degrees": [100.5, 106.9, 107.3, 108.0, 113.2, 120.0], "iao_charge": 1.38, "iao_charge_in_the_clean_stack": 1.84}, {"atom": "Si178", "bonds_angstrom": {"O154": 1.625, "O223": 1.632, "O219": 1.634, "Si181": 2.382}, "bond_angles_degrees": [102.1, 103.9, 104.4, 107.0, 117.1, 120.6], "iao_charge": 1.39, "iao_charge_in_the_clean_stack": 1.82}, {"atom": "Ga136", "bonds_angstrom": {"N129": 1.874, "N122": 1.892, "N121": 1.893}, "bond_angles_degrees": [113.8, 116.9, 119.5], "iao_charge": 0.97, "iao_charge_in_the_clean_stack": 0.96}, {"atom": "O153", "bonds_angstrom": {"Si185": 1.63, "Ga150": 1.833}, "bond_angles_degrees": [116.6], "iao_charge": -0.86, "iao_charge_in_the_clean_stack": -0.81}, {"atom": "Ga149", "bonds_angstrom": {"N123": 1.869, "N133": 1.893, "N135": 1.895}, "bond_angles_degrees": [113.7, 117.8, 119.1], "iao_charge": 0.98, "iao_charge_in_the_clean_stack": 0.98}, {"atom": "O152", "bonds_angstrom": {"Si201": 1.599, "Ga148": 1.806}, "bond_angles_degrees": [127.8], "iao_charge": -0.87, "iao_charge_in_the_clean_stack": -0.81}], "distances_across_the_defect_angstrom": {"Si181–Si178": 2.38}, "new_bonds_angstrom": {"Ga144–H267": 1.53, "Si178–Si181": 2.38}, "broken_bonds_angstrom": {"Ga136–O153": 3.0, "Ga149–O152": 3.17}, "largest_move_of_a_host_atom_angstrom": {"within 5 Å": 0.57, "beyond": 0.84}, "localised_orbitals": [{"eV": 0.76, "spin": "both", "filling": 1.0, "share_on_the_near_atoms": 0.84, "largest_shares": {"Si181": 0.2, "Si178": 0.18, "O219": 0.08, "H267": 0.07}}], "included_correction_for_periodic_images_eV": 0.15}], "hydrogen's_vibrations_in_r²SCAN": {"charge": "+1", "stretches_with_only_that_bond's_atoms_moving_per_cm": [{"bond": "O261–H267", "length_angstrom": 0.976, "with_H": {"harmonic": 3522, "anharmonic_fundamental": 3295}, "with_D": {"harmonic": 2564, "anharmonic_fundamental": 2443}}], "harmonic_modes_of_its_H_with_all_other_atoms_held_per_cm": [576, 987, 3424], "their_zero_point_energy_eV": {"H": 0.309, "D": 0.219}}, "higher_forms_with_the_passivant": {"charge +3": {"r²SCAN": [{"eV_higher": 0.24, "net_spin_moment_mu_B": 0, "new_bonds_angstrom": {"O154–H267": 1.0, "H155–Si178": 1.46, "Si181–O231": 1.82}, "broken_bonds_angstrom": {"Ga136–O153": 2.92, "Ga141–H155": 3.93}}]}, "charge +1": {"HSE06": [{"eV_higher": 0.06, "net_spin_moment_mu_B": 0, "new_bonds_angstrom": {"Si178–H267": 1.64, "Si181–H267": 1.59}, "broken_bonds_angstrom": {"Ga136–O153": 2.94}}], "r²SCAN": [{"eV_higher": 0.08, "net_spin_moment_mu_B": 0, "new_bonds_angstrom": {"Si178–Si181": 2.37, "O261–H267": 0.98}, "broken_bonds_angstrom": {"Ga136–O153": 2.94}}, {"eV_higher": 0.34, "net_spin_moment_mu_B": 0, "new_bonds_angstrom": {"O154–H267": 0.98, "Si178–Si181": 2.39}, "broken_bonds_angstrom": {"Ga136–O153": 3.04}}, {"eV_higher": 0.68, "net_spin_moment_mu_B": 0, "new_bonds_angstrom": {"Si178–H267": 1.48, "Si181–O231": 1.86}}, {"eV_higher": 0.9, "net_spin_moment_mu_B": 0, "new_bonds_angstrom": {"Si178–H267": 1.47}, "broken_bonds_angstrom": {"Ga136–O153": 2.92}}, {"eV_higher": 0.97, "net_spin_moment_mu_B": 0, "new_bonds_angstrom": {"Si178–Si181": 2.37, "O245–H267": 0.98}, "broken_bonds_angstrom": {"Ga136–O153": 2.89}}]}, "charge 0": {"r²SCAN": [{"eV_higher": 0.63, "net_spin_moment_mu_B": 1, "new_bonds_angstrom": {"Ga144–H267": 1.55}, "broken_bonds_angstrom": {"Ga136–O153": 2.98, "Ga149–O152": 3.21}}, {"eV_higher": 0.69, "net_spin_moment_mu_B": 1, "new_bonds_angstrom": {"Si181–H267": 1.46}}, {"eV_higher": 1.05, "net_spin_moment_mu_B": 1, "new_bonds_angstrom": {"Si178–H267": 1.47}, "broken_bonds_angstrom": {"Ga136–O153": 2.83}}, {"eV_higher": 1.22, "net_spin_moment_mu_B": 1, "new_bonds_angstrom": {"Si178–H267": 1.47}}]}, "charge −1": {"r²SCAN": [{"eV_higher": 1.47, "net_spin_moment_mu_B": 0, "new_bonds_angstrom": {"Si178–H267": 1.71, "Si181–H267": 1.57}, "broken_bonds_angstrom": {"Ga136–O153": 2.8, "Ga149–O152": 3.28}}]}}, "run_times": ["r²SCAN relaxation in our DFT code, 45 runs (265 to 267 atoms): 59 to 933 s each on 16 vCPUs (AMD EPYC, Intel Xeon).", "search of the defect's forms with the learned potential PET-MAD, 6 runs (265 to 267 atoms): 268 to 680 s each on 16 vCPUs (AMD EPYC).", "r²SCAN single point with a search for lower states in our DFT code, 8 runs (265 to 267 atoms): 171 to 430 s each on 16 vCPUs (AMD EPYC, Intel Xeon).", "r²SCAN rough single points on the proposed forms in our DFT code, 12 runs (265 to 267 atoms): 41 to 197 s each on 16 vCPUs (AMD EPYC, AMD EPYC 9755, Intel Xeon, Intel Xeon 6975P-C).", "relaxations with a learned potential, and not DFT, 19 runs (265 to 267 atoms): 7 to 15 s each on one shared H100.", "HSE06 relaxation in our DFT code, 5 runs (265 to 267 atoms): 367 to 536 s each on 16 vCPUs (AMD EPYC, Intel Xeon).", "HSE06 single point with a search for lower states in our DFT code, 5 runs (265 to 267 atoms): 36 to 45 s each on one H200.", "HSE06 relaxation in our DFT code, 2 runs (265 to 267 atoms): 435 to 738 s each on 32 vCPUs (AMD EPYC, Intel Xeon).", "HSE06 single point with a search for lower states in our DFT code, 2 runs (265 atoms): 1,168 to 1,416 s each on 32 vCPUs (AMD EPYC, Intel Xeon).", "HISS single point with a search for lower states in our DFT code, 2 runs (265 atoms): 1,234 to 3,533 s each on 32 vCPUs (Intel Xeon).", "HISS single point with a search for lower states in our DFT code, 2 runs (265 to 266 atoms): 55 to 93 s each on one H200.", "TASK single point with a search for lower states in our DFT code, 4 runs (265 to 266 atoms): 142 to 597 s each on 16 vCPUs (AMD EPYC, Intel Xeon).", "r²SCAN relaxation in our DFT code, 29 runs (266 atoms): 12 to 29 s each on one H100.", "r²SCAN single point with a search for lower states in our DFT code, 4 runs (266 atoms): 13 to 18 s each on one H100.", "HSE06 relaxation in our DFT code, 6 runs (266 atoms): 17 to 53 s each on one H100.", "HSE06 single point with a search for lower states in our DFT code, 5 runs (266 atoms): 39 to 61 s each on one H100.", "HISS single point with a search for lower states in our DFT code, 5 runs (266 atoms): 54 to 92 s each on one H100.", "TASK single point with a search for lower states in our DFT code, 5 runs (266 atoms): 14 to 18 s each on one H100.", "r²SCAN displacements of hydrogen in our DFT code (266 atoms): 883 s on 16 vCPUs (AMD EPYC 9755)."]}